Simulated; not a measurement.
{"formula": "Ti6CuGa", "space_group": "P4/mmm", "property": "electric field gradients and quadrupole couplings", "method": {"name": "r²SCAN", "program": "dft", "known_error": "In our tests on 74 crystals, none a known magnet or with a U, 83 quadrupole couplings lay typically 10% from the measured ones, but small ones can be far off, and in four salts with nearly degenerate d orbitals Fe's Mössbauer splittings were mostly 1.6 to 3 times too large."}, "notes": ["The gradients are for atoms at rest. Vzz is the tensor's principal value of largest size. A coupling is the size of eQVzz/h, for the isotope's tabulated quadrupole moment Q (Stone, IAEA, INDC(NDS)-0833, 2021). A site's number counts its element's sites in the structure's order.", "The remaining notes are on the crystal's structure and ground state.", "r²SCAN can give a metal moments that are too large, or that the real one lacks, and can choose the wrong order."], "caution": "Some of these results are doubtful; see the notes after them.", "structure": {"cell": {"a": 3.992, "c": 7.977}, "sites": [["Ti", "1a", 0, 0, 0], ["Ti", "1b", 0, 0, 0.5], ["Ti", "4i", 0, 0.5, 0.2471], ["Cu", "1c", 0.5, 0.5, 0], ["Ga", "1d", 0.5, 0.5, 0.5]], "relaxed_in": "r²SCAN", "starting_structure": "a calculated one from the Alexandria database"}, "values": {"sites": {"Ti1": {"Vzz_1e21_V_per_m2": -0.84, "asymmetry": 0.86, "isotope": "49Ti", "quadrupole_coupling_size_MHz": 5.03, "highest_NQR_line_MHz": 0.992}, "Ti2": {"Vzz_1e21_V_per_m2": -2.62, "asymmetry": 0.1, "isotope": "49Ti", "quadrupole_coupling_size_MHz": 15.6, "highest_NQR_line_MHz": 3.35}, "Ti3": {"Vzz_1e21_V_per_m2": -0.97, "asymmetry": 0.01, "isotope": "49Ti", "quadrupole_coupling_size_MHz": 5.8, "highest_NQR_line_MHz": 1.24}, "Cu": {"Vzz_1e21_V_per_m2": 0.32, "asymmetry": 0.54, "Vzz_axis": "at right angles to c", "isotope": "63Cu", "quadrupole_coupling_size_MHz": 1.68, "highest_NQR_line_MHz": 0.881}, "Ga": {"Vzz_1e21_V_per_m2": -0.21, "asymmetry": 0.56, "isotope": "69Ga", "quadrupole_coupling_size_MHz": 0.875, "highest_NQR_line_MHz": 0.46}}}, "ground_state": {"method": "r²SCAN", "program": "dft", "energy_above_hull_meV_per_atom": 53, "magnetic_order": "antiferromagnetic"}, "notes_on_the_results": {"notes": ["By Löwdin's projections, Cu's d orbitals hold 9.63 electrons, and dxy + dx²−y² − (dxz + dyz)/2 − dz² is +0.01, with z along the axis of Vzz. These counts move charge from anions to cations, so they compare only between sites with like neighbours, and to about 0.03 electron. A positive imbalance makes Vzz more positive, but uneven p orbitals, which aren't counted, often outweigh it.", "At Ti1, Ti2, Ti3 and Ga, a coarser mesh of k-points may change the gradient by up to a quarter, or by 0.04 × 10²¹ V/m² where it is small.", "The gradients are those of the magnetic state, whose order, uneven filling of the orbitals or slight distortion can give a site a gradient or an asymmetry that the structure's symmetry forbids. Where it makes a site's atoms differ, the largest is given. Vzz runs from −0.97 to +0.85 at Ti3. An NQR line leaves out the hyperfine field of that order, which would split it.", "Where the asymmetry is near 1, Vzz's sign and axis say little.", "The remaining notes are on the crystal's structure and ground state.", "In its magnetic order, a distortion strains the crystal by up to 0.4%, which is averaged out in the structure that is given."]}, "run_times": {"this_property": ["r²SCAN single point with electric field gradients, 2 runs (16 atoms, spin-polarised): 42 s (350 k-points) and 82 s (720 k-points) on 16 vCPUs (AMD EPYC).", "r²SCAN single point (16 atoms, 350 k-points, spin-polarised): 50 s on 16 vCPUs (AMD EPYC).", "Together these used 46 vCPU-minutes."]}}